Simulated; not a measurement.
{"formula": "Bi3TaO7", "space_group": "P-1", "property": "point defect", "of": {"defect": "Mn on Ta's site", "site": ["Ta", "1b", 0, 0, 0.5]}, "method": {"name": "HSE06 supercell at one k-point, with the atoms held where r²SCAN left them after a search in PBEsol, and corrected for its size", "program": "VASP 6.6.1, with our DFT code for the band gap and the permittivities, and pydefect 0.10.1 for the correction", "known_error": "Twelve levels of V to Ni in five semiconductors, none an oxide or halide, lay 0.2 eV too near the valence band on average and up to 0.75."}, "notes": ["Only the nearest neighbours are listed, so longer bonds may be left out.", "In such a compound of Bi and Ta, HSE06's gap may be too wide as well as too narrow, and the levels' depths err with it.", "The remaining notes are on the crystal's structure and ground state.", "With spin–orbit coupling a gap in r²SCAN is usually too narrow, so it needn't be nearer the real one than the gap without."], "caution": "Some of these results are doubtful; see the notes after them.", "structure": {"cell": {"a": 6.668, "b": 6.979, "c": 7.626, "alpha": 73.2, "beta": 88.99, "gamma": 75.71}, "sites": [["Bi", "2i", 0.2596, 0.4903, 0.3798], ["Bi", "2i", 0.267, 0.5361, 0.8718], ["Bi", "2i", 0.4866, 0.0135, 0.7562], ["Ta", "1a", 0, 0, 0], ["Ta", "1b", 0, 0, 0.5], ["O", "2i", 0.0894, 0.9333, 0.7672], ["O", "2i", 0.1055, 0.6987, 0.1249], ["O", "2i", 0.1008, 0.6979, 0.5294], ["O", "2i", 0.2748, 0.0418, 0.4347], ["O", "2i", 0.2743, 0.0522, 0.0319], ["O", "2i", 0.4734, 0.3346, 0.1298], ["O", "2i", 0.4743, 0.3807, 0.689]], "relaxed_in": "r²SCAN", "starting_structure": "a guess, made by putting other elements into another crystal's structure, and relaxing or resizing it with learned potentials"}, "values": {"host_band_gap_eV": 3.73, "stable_charges": null, "transition_levels": [{"charges": "+1/-1", "above_valence_band_eV": null, "below_conduction_band_eV": null}, {"charges": "-1/-2", "above_valence_band_eV": null, "below_conduction_band_eV": null}, {"charges": "-2/-3", "above_valence_band_eV": null, "below_conduction_band_eV": null}, {"charges": "-3/-4", "above_valence_band_eV": null, "below_conduction_band_eV": null}]}, "ground_state": {"method": "r²SCAN", "program": "our DFT code", "energy_above_hull_meV_per_atom": 0, "magnetic_order": "none"}, "notes_on_the_results": {"notes": ["Charges from +2 to −4 were calculated, in a supercell of 66 atoms whose images lie 10.0 Å apart. There, at one mean-value k-point, away from Γ, VASP relaxed 43 defect structures with PBEsol, and then, with r²SCAN, the best at each charge that the defect held. A relaxation stops, often at its first step in the second functional, once it is predicted to gain under 4 meV more in the first or 8 meV in the second, and that gain is counted. One that runs out of steps may have up to 50 meV left. The size correction (after Kumagai and Oba) uses a static permittivity of 40 to 120 by axis. Of two sites it is on the one that is lowest at a charge of +2, by 0.04 eV in PBEsol. Its other charges were started only there, and on another site its levels may differ.", "VASP then ran HSE06 on seven of the defect's structures and on the perfect cell, with the atoms held. Those are the states that were stable in r²SCAN or might become so, with any other spin that lay lowest in PBEsol but that neither of the two could hold, and the hybrid hasn't tested any other charge. The valence-band top is the perfect cell's highest level, moved by r²SCAN's step from its k-point to the true top, and the gap of 3.7 eV is HSE06's by our DFT code. These values leave out spin–orbit coupling, which narrows the ground state's gap by 0.37 eV.", "The study in r²SCAN has these doubts. At a charge of +2, but for the move of the valence-band top to HSE06's, holes are bound hardly more deeply than in the perfect crystal, if at all, and may lie on the host. So that charge isn't counted. Whether a charge more positive than +1 is stable isn't known, since that turns on an energy that this method can't give. The hybrid ran only on its structures, so a level beside a charge of +2 isn't settled here either.", "A carrier is widely spread in the hybrid. In so small a cell its exchange with itself and the size correction then make its level too deep, so that isn't settled.", "As the Fermi level rises through the gap, the defect's charge seems to go from +1 to −1, then −2, then −3, then −4. (+1/−1) isn't settled, and came out 0.44 eV above the valence-band top and 3.28 eV below the conduction-band bottom. It takes more than one electron at once (negative U), and there the charge 0 lies 0.16 eV higher. (−1/−2) isn't settled, and came out 1.36 eV above the valence-band top and 2.37 eV below the conduction-band bottom. (−2/−3) isn't settled, and came out 2.38 eV above the valence-band top and 1.35 eV below the conduction-band bottom. (−3/−4) isn't settled, and came out 3.56 eV above the valence-band top and 0.17 eV below the conduction-band bottom.", "Counting from the valence-band top, the study from r²SCAN's energies, in the same gap, has (+2/+1) at 0.19 eV; (+1/−1) at 0.40 eV; (−1/−2) at 1.95 eV; (−2/−3) at 2.68 eV. Not all of that study's levels are settled.", "At a charge of +1, with one unpaired electron and 60% of the atoms' spin on one Mn, it has 6 O at 1.89 to 1.96 Å, where Ta had 6 O at 1.96 to 2.02 Å. At a charge of −1, with three unpaired electrons and 94% of the atoms' spin on one Mn, it has 6 O at 1.90 to 1.96 Å, where Ta had 6 O at 1.96 to 2.02 Å. At a charge of −2, with four unpaired electrons and 96% of the atoms' spin on one Mn, it has 6 O at 1.91 to 2.14 Å, where Ta had 6 O at 1.96 to 2.02 Å. At a charge of −3, with five unpaired electrons and 95% of the atoms' spin on one Mn, it has 6 O at 2.11 to 2.18 Å, where Ta had 6 O at 1.96 to 2.02 Å. At a charge of −4, with four unpaired electrons and 86% of the atoms' spin on one Mn, it has 6 O at 2.11 to 2.20 Å, where Ta had 6 O at 1.96 to 2.02 Å.", "At a charge of −4 a carrier has a wide orbital, which in so small a cell gains up to 0.13 eV too much by exchange with itself, so it may be bound that much less.", "Where Mn has a partly filled d or f shell, its levels are less sure, since its structures and spins come from semilocal functionals, and a hybrid too can misplace such a shell. At a charge of +1 the host's own atoms have taken moments in the hybrid, which the runs without spin lack. That can make it far too stable, so these levels and energies can't be trusted. That near the conduction-band bottom, and at so high a charge, (−3/−4) may not lie in the gap at all, given the error of the correction for the cell's size.", "The remaining notes are on the crystal's structure and ground state.", "Learned potentials relaxed some other structures of this formula and put them higher, and DFT didn't calculate them, so one may still be lower.", "Without spin–orbit coupling, a wide gap in r²SCAN of an oxide of Bi is typically within about 10% of the measured edge of absorption."]}, "run_times": {"this_property": ["Our DFT code, r²SCAN single point (22 atoms, 36 k-points): 19 s on 4 vCPUs (AMD EPYC).", "Our DFT code, HSE06 single point with band energies (22 atoms, 18 k-points, bands at 5 k-points): 1.8 min on 16 vCPUs (AMD EPYC).", "Our DFT code, r²SCAN single point with band energies (22 atoms, 75 k-points, bands at 4 k-points): 15 s on 16 vCPUs (Intel Xeon).", "Our DFT code, r²SCAN DFPT Γ-point phonons, permittivity and Born charges with their ground state (22 atoms, 36 k-points, further k-points of its own for the field's response): 92 s on 16 vCPUs (AMD EPYC).", "Our DFT code, r²SCAN DFPT Γ-point phonons with their ground state (22 atoms, 120 k-points): 3.4 min on 16 vCPUs (AMD EPYC).", "pydefect, finite-size charge corrections, 50 runs: 2 to 3 s each on 4 vCPUs, summing to 2.1 min.", "Its runs, timed or not, include those on the perfect crystal, and the semilocal search for the defect's structures."]}}